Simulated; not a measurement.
{"title": "The residual resistivity of TiSi2 (C54) with Pt on sites of Ti, 2.9 for each 100 of all its sites, which is 9% of its Ti sites", "composition, at.%": {"Ti": 30.5, "Si": 66.7, "Pt": 2.9}, "the perfect crystal": "TiSi2 (C54), Fddd (70)", "series": ["The residual resistivity of TiSi2 (C54) with Pt on sites of Ti", "The residual resistivity of TiSi2 (C54) with defects, about 3 for each 100 of all the crystal's sites", "The residual resistivity of silicides with Pt on sites of the other element, about 3 for each 100 of all the crystal's sites"], "method": "The Kubo–Greenwood formula, summed by our own script on the levels and velocities of plane-wave PAW DFT in VASP 6.6.1, in r²SCAN, PBEsol and LDA, all on structures that PBEsol relaxed at 400 eV on 2×2×2 k-points. Each method has one self-consistent run on each cell, on 8 other inequivalent k-points, at 400 eV, with a Gaussian smearing of 0.1 eV and the PBE PAW datasets Si, Ti_pv and Pt. The runs have no spin, and no moments were tried. A periodic cell conducts perfectly by itself, so each one's conductivity, as a mean over directions, was summed with an added scattering rate η of 0.1 to 0.5 eV (a Lorentzian's half width), and fitted to 1/(ρ + aη) + cη. The result is the cells' mean ρ, and the extrapolation is our own. The atoms are at rest, so it leaves out phonons, as well as grain boundaries, surfaces, spin–orbit coupling and localisation beyond the cell.", "structures found by": "Three supercells of different shapes each had 70 Ti and 140 Si sites. In each, 6 random Ti atoms were replaced by Pt. Each cell was shaken and relaxed on the learned potential PET-MAD, and PBEsol then relaxed its atoms and its cell. The disorder is frozen in, and wasn't annealed. We didn't calculate whether the crystal would hold so much, or would hold it in this form, so a real film may instead have other defects, clusters or a second phase.", "our tests": "We compared about 680 of our results with about 3 defects for each 100 sites, in PBEsol, with the dilute limit by another method and program, which they needn't match exactly. In hosts with ample carriers, about 530 defects with no spin gave a median of 0.99 times that limit, with four fifths between 0.78 and 1.22 times, and all between 0.3 and 2.5. Another 70 weak scatterers, whose limit is under 5 µΩ·cm, gave 0.8 to 2.3 times, and 34 that were run with spin 0.2 to 1.9. In semimetals and other hosts with few carriers, 46 gave 0.1 to 3.3 times. That leaves out the cases that we call unresolved and ten whose guests lay in another place, and no larger amount was compared. The functionals share these errors, so their spread is no bound on them.", "lab check": "This method narrowly passed its lab check on crystals. r²SCAN (or PBEsol, for three with moments) was off by a factor of 1.32 on average, where our limit for passing is 1.35, against the measured residual resistivities of 21 crystals with 2 to 26% of vacancies or solutes. It gave 0.6 to 1.3 times the measured value, but 3.5 times for one nitride whose perfect crystal is unstable. It put in the right order all ten pairs that differ only in amount, and whose measured values differ by over 20%. None had interstitials or exchanged atoms, and none was of NiAl, TiN, Ru, Mo, Rh or Ir.", "results": {"r²SCAN": {"the residual resistivity, in µΩ·cm": 123, "the same from each cell alone, µΩ·cm": [139, 118, 113], "the same from η of 0.2 to 0.6 eV, µΩ·cm": 129, "the same for the perfect crystal, which should give zero, µΩ·cm": 1.1, "states at the Fermi level, per eV and atom": 0.31, "the perfect crystal's states there": 0.36}, "PBEsol": {"the residual resistivity, in µΩ·cm": 125, "the same from each cell alone, µΩ·cm": [140, 119, 114], "the same from η of 0.2 to 0.6 eV, µΩ·cm": 131, "the same for the perfect crystal, which should give zero, µΩ·cm": 1.4, "states at the Fermi level, per eV and atom": 0.34, "the perfect crystal's states there": 0.39}, "LDA": {"the residual resistivity, in µΩ·cm": 125, "the same from each cell alone, µΩ·cm": [141, 120, 115], "the same from η of 0.2 to 0.6 eV, µΩ·cm": 131, "the same for the perfect crystal, which should give zero, µΩ·cm": 1.4, "states at the Fermi level, per eV and atom": 0.34, "the perfect crystal's states there": 0.4}}, "the methods' range, as % of their mean": 2, "the resistivity over the number of defects for each 100 of all the sites, µΩ·cm": {"r²SCAN": 43, "PBEsol": 44, "LDA": 44}, "each element's rough share of the states at the Fermi level within the atoms' spheres, in r²SCAN, %": {"Ti": 76, "Si": 19, "Pt": 6}, "the relaxed cells, in PBEsol": {"density, g/cm³": 4.69, "the perfect crystal's density, g/cm³": 4.18, "swelling over the perfect crystal with as many sites, % by volume (unsure by 0.5 points or more)": 0.0, "the largest principal strain of any cell against the perfect crystal, at equal volumes, % (unsure by up to 2 points)": 0.6, "rms move of the atoms from their sites, Å": 0.06, "shortest and typical distance from an atom of the first element to the nearest of the second, Å": {"Pt–Pt": [3.38, 4.46], "Pt–Ti": [3.05, 3.12], "Pt–Si": [2.48, 2.52], "Ti–Ti": [3.13, 3.16], "Ti–Si": [2.48, 2.53], "Si–Si": [2.43, 2.5]}}, "the first cell": {"vectors, Å": [[-4.73, -12.274, 4.268], [4.732, 4.091, 12.808], [-11.831, 8.186, 4.269]], "atoms, Å": [["Si", -15.37, -3.32, 10.67], ["Si", -3.55, -8.92, 6.41], ["Si", -14.19, -2.79, 12.81], ["Si", -2.39, -5.37, 8.54], ["Si", -3.47, -3.45, 6.44], ["Si", -3.49, -0.68, 6.38], ["Si", -2.37, -2.76, 8.56], ["Si", -2.37, 2.75, 8.53], ["Si", -1.18, 0.72, 6.4], ["Si", -1.19, 3.36, 6.4], ["Si", 0.0, 1.34, 8.53], ["Si", -4.73, -5.44, 12.83], ["Si", -3.61, -7.54, 10.64], ["Si", -3.63, -4.72, 10.72], ["Si", -2.37, -6.89, 12.8], ["Si", -2.36, -1.34, 12.8], ["Si", -1.19, -3.26, 10.68], ["Si", -1.19, -0.69, 10.66], ["Si", 0.01, -2.78, 12.8], ["Si", -0.01, 2.82, 12.78], ["Si", 1.18, 0.74, 10.66], ["Si", 1.19, 3.38, 10.67], ["Si", 2.38, 1.26, 12.79], ["Si", -2.37, -5.4, 17.09], ["Si", -1.17, -7.46, 14.93], ["Si", -1.18, -4.8, 14.96], ["Si", -4.8, -10.86, 4.24], ["Si", -4.74, -5.36, 4.26], ["Si", 1.18, -3.38, 14.93], ["Si", 1.18, -0.83, 14.94], ["Si", -2.37, -6.83, 4.26], ["Si", -2.37, -1.31, 4.26], ["Si", -12.94, 4.74, 6.44], ["Si", -1.11, -0.63, 2.11], ["Si", -11.83, 5.45, 8.56], ["Si", -4.72, -9.53, 8.54], ["Si", -5.92, 0.86, 6.4], ["Si", -5.91, 3.4, 6.4], ["Si", -4.74, 1.31, 8.54], ["Si", -9.47, -5.45, 12.82], ["Si", -3.54, 4.79, 6.4], ["Si", -8.28, -4.8, 10.68], ["Si", -2.37, 5.42, 8.53], ["Si", -7.02, -1.39, 12.79], ["Si", -5.92, -3.36, 10.69], ["Si", -5.94, -0.7, 10.67], ["Si", -4.72, -2.77, 12.83], ["Si", -4.72, 2.78, 12.79], ["Si", -3.56, 0.71, 10.67], ["Si", -3.54, 3.39, 10.66], ["Si", -2.37, 1.36, 12.78], ["Si", -2.37, 6.85, 12.81], ["Si", -1.17, 4.81, 10.66], ["Si", -5.91, -4.8, 14.95], ["Si", 0.01, 5.41, 12.8], ["Si", -4.72, -1.31, 17.07], ["Si", -3.54, -3.38, 14.95], ["Si", -3.55, -0.72, 14.93], ["Si", -2.35, -2.75, 17.07], ["Si", -7.09, -1.32, 4.25], ["Si", -1.26, 0.66, 14.89], ["Si", -1.25, 3.42, 14.94], ["Si", -4.74, -2.76, 4.27], ["Si", -4.73, 2.76, 4.27], ["Si", -3.55, 0.81, 2.12], ["Si", -8.28, -8.88, 6.41], ["Si", -2.37, 1.31, 4.26], ["Si", -7.11, -5.41, 8.55], ["Si", -5.91, -7.49, 6.39], ["Si", -5.91, -4.93, 6.4], ["Si", -4.72, -6.85, 8.53], ["Si", -4.73, -1.27, 8.55], ["Si", -8.28, 4.83, 6.41], ["Si", -8.27, 7.42, 6.45], ["Si", -7.1, 5.43, 8.55], ["Si", -11.87, -1.35, 12.83], ["Si", -10.63, -3.34, 10.72], ["Si", -10.65, -0.77, 10.67], ["Si", -9.45, -2.91, 12.84], ["Si", -9.48, 2.87, 12.79], ["Si", -8.3, 0.77, 10.67], ["Si", -8.28, 3.36, 10.66], ["Si", -7.03, 1.41, 12.83], ["Si", -7.09, 6.85, 12.81], ["Si", -5.91, 4.79, 10.67], ["Si", -5.91, 7.46, 10.69], ["Si", -4.74, 5.44, 12.8], ["Si", -9.46, -1.3, 17.09], ["Si", -8.27, -3.38, 14.96], ["Si", -8.26, -0.79, 14.94], ["Si", -7.1, -2.76, 17.08], ["Si", -7.1, 2.82, 17.03], ["Si", -5.93, 0.7, 14.94], ["Si", -5.9, 3.38, 14.91], ["Si", -4.72, 1.29, 17.05], ["Si", -9.47, 2.74, 4.25], ["Si", -3.55, 4.81, 14.92], ["Si", -3.55, 7.47, 14.94], ["Si", -7.11, 1.31, 4.26], ["Si", -11.78, -5.43, 8.54], ["Si", -10.65, -7.5, 6.41], ["Si", -10.65, -4.93, 6.4], ["Si", -9.46, -6.85, 8.55], ["Si", -9.44, -1.26, 8.54], ["Si", -8.29, -3.51, 6.41], ["Si", -8.26, -0.59, 6.38], ["Si", -7.14, -2.81, 8.58], ["Si", -7.1, 2.77, 8.53], ["Si", -13.02, 0.7, 10.63], ["Si", -1.17, -4.83, 6.39], ["Si", -11.94, 1.37, 12.72], ["Si", 0.0, -1.33, 8.53], ["Si", -10.65, 4.79, 10.68], ["Si", -10.67, 7.48, 10.68], ["Si", -9.48, 5.46, 12.81], ["Si", 2.37, 2.78, 8.55], ["Si", -8.27, 8.87, 10.69], ["Si", -13.01, -0.83, 14.96], ["Si", -7.1, 9.52, 12.83], ["Si", 0.01, -5.36, 12.84], ["Si", -10.55, 0.69, 15.01], ["Si", -10.59, 3.4, 14.92], ["Si", -9.45, 1.35, 17.08], ["Si", -9.46, 6.88, 17.07], ["Si", -8.28, 4.83, 14.94], ["Si", -8.28, 7.48, 14.94], ["Si", -7.1, 5.4, 17.07], ["Si", -7.19, 10.85, 17.11], ["Si", -5.92, 8.92, 14.95], ["Si", -10.66, -0.77, 19.24], ["Si", -9.47, 5.3, 4.28], ["Si", -14.17, -1.22, 8.55], ["Si", -8.37, 0.67, 19.15], ["Si", -13.07, -0.69, 6.4], ["Si", -11.68, -2.68, 8.61], ["Si", -11.83, 2.75, 8.53], ["Si", -10.65, 0.86, 6.38], ["Si", -10.64, 3.39, 6.4], ["Si", -9.46, 1.3, 8.52], ["Si", -9.47, 6.86, 8.56], ["Ti", -2.34, -8.2, 8.53], ["Ti", -1.18, 2.04, 10.66], ["Ti", -2.4, -0.01, 8.52], ["Ti", -3.53, -6.13, 14.95], ["Ti", 0.03, 4.11, 8.51], ["Ti", -1.18, -2.05, 14.93], ["Ti", -2.35, -4.08, 12.82], ["Ti", 0.01, -0.01, 12.8], ["Ti", -5.89, -10.25, 6.4], ["Ti", 2.38, 4.11, 12.8], ["Ti", -3.54, -6.13, 6.39], ["Ti", -4.71, -8.18, 4.27], ["Ti", -1.21, -2.06, 6.41], ["Ti", -2.4, -4.08, 4.27], ["Ti", 1.19, 2.04, 6.41], ["Ti", -0.01, -0.02, 4.26], ["Ti", -3.54, 6.13, 10.67], ["Ti", -4.74, 4.1, 8.54], ["Ti", -5.93, -2.02, 14.94], ["Ti", -7.1, -4.1, 12.82], ["Ti", -3.54, 2.05, 14.93], ["Ti", -4.74, 0.0, 12.8], ["Ti", -1.18, 6.13, 14.95], ["Ti", -2.34, 4.08, 12.8], ["Ti", -8.28, -6.16, 6.4], ["Ti", -4.73, -4.08, 17.08], ["Ti", -7.09, -4.06, 4.27], ["Ti", -3.55, 2.04, 6.39], ["Ti", -4.74, -0.01, 4.27], ["Ti", -5.9, -6.13, 10.67], ["Ti", -7.09, -8.18, 8.54], ["Ti", -3.57, -2.04, 10.68], ["Ti", -4.72, -4.12, 8.56], ["Ti", -10.63, -2.05, 14.95], ["Ti", -11.83, -4.09, 12.83], ["Ti", -8.29, 2.05, 14.93], ["Ti", -5.92, 6.12, 14.94], ["Ti", -7.11, 4.1, 12.8], ["Ti", -8.28, -2.04, 19.23], ["Ti", -4.73, 8.21, 12.82], ["Ti", -7.1, -0.01, 17.07], ["Ti", -8.28, 2.07, 6.39], ["Ti", -4.72, 4.08, 17.07], ["Ti", -5.93, 6.16, 6.4], ["Ti", -7.11, 4.09, 4.27], ["Ti", -8.3, -2.05, 10.69], ["Ti", -9.46, -4.08, 8.54], ["Ti", -5.95, 2.03, 10.67], ["Ti", -7.13, 0.0, 8.53], ["Ti", 1.18, -2.02, 10.68], ["Ti", -0.02, -4.09, 8.55], ["Ti", -8.26, 10.27, 14.96], ["Ti", -9.47, 8.18, 12.81], ["Ti", -10.63, 2.05, 19.22], ["Ti", -11.81, -0.01, 17.09], ["Ti", -13.01, 2.05, 6.39], ["Ti", -9.46, 4.05, 17.07], ["Ti", -10.65, 6.13, 6.41], ["Ti", -7.12, 8.19, 17.09], ["Ti", -12.98, -2.01, 10.69], ["Ti", -10.65, 2.05, 10.65], ["Ti", -11.8, 0.01, 8.51], ["Ti", -8.28, 6.14, 10.68], ["Ti", -9.47, 4.1, 8.54], ["Pt", -1.08, -6.18, 10.68], ["Pt", -3.54, -2.07, 2.08], ["Pt", -5.99, -2.08, 6.48], ["Pt", -9.54, 0.05, 12.83], ["Pt", -10.75, -2.11, 6.35], ["Pt", -14.07, -4.02, 8.56]]}, "run_times": ["relaxations with the learned potential PET-MAD, and not DFT, 4 runs (210 atoms): 32 to 42 s each on 4 vCPUs (AMD EPYC, Intel Xeon).", "PBEsol relaxation, in VASP, 4 runs (210 atoms): 601 to 5,843 s each on 32 vCPUs (AMD EPYC, Intel Xeon).", "r²SCAN single point with optical matrix elements, in VASP, 6 runs (210 atoms): 2,737 to 3,838 s each on 32 vCPUs (AMD EPYC, Intel Xeon).", "PBEsol single point with optical matrix elements, in VASP, 6 runs (210 atoms): 1,251 to 2,921 s each on 32 vCPUs (AMD EPYC).", "LDA single point with optical matrix elements, in VASP, 6 runs (210 atoms): 875 to 4,466 s each on 32 vCPUs (AMD EPYC, Intel Xeon)."]}